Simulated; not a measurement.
{"formula": "CoSc7Br12", "space_group": "R-3", "property": "Seebeck coefficient against doping and temperature", "of": {"carriers": "electrons"}, "method": {"name": "Boltzmann equation at a constant relaxation time, on r²SCAN's bands with spin–orbit coupling and without rVV10", "program": "The DFT code and BoltzTraP2 26.3.1", "known_error": "In our tests on 18 doped crystals with gaps under 1 eV in r²SCAN, it missed 76 measured coefficients by 24 μV/K in the median, and nine in ten by under 100."}, "notes": ["BoltzTraP2 interpolated the bands from 75 k-points that symmetry leaves distinct, and misses further points near the edges by about 2 meV.", "The undoped values hang on the gap, and the coefficient above all on the assumption that electrons and holes have the same relaxation time.", "Each mass is that of one parabolic band with as many electrons and the same conductivity or Seebeck coefficient. Those are of the electrons alone, and count the undoped crystal's own among them.", "The values without an axis are for grains of all orientations side by side.", "While one sign of carrier conducts, the coefficient depends on how the relaxation time changes with energy, and not on its length. The second set of values has scattering in proportion to the density of states, which in doped crystals missed measurements by more, nearly always falling short, and sometimes had the wrong sign.", "Doping only moves the Fermi level in the static crystal's bands, which is crude at 10²¹ per cm³. Phonon drag and polarons are left out, and whether the crystal can be so doped or so heated isn't calculated."], "caution": "Some of these results are doubtful; see the notes after them.", "values": {"net_doping_per_cm3": [1e+18, 1e+19, 1e+20, 1e+21], "seebeck_coefficient_microvolt_per_K": {"300 K": [205, 66, -272, -95], "600 K": [157, 154, 121, -74], "900 K": [128, 128, 123, 52]}, "seebeck_coefficient_with_scattering_by_density_of_states_microvolt_per_K": {"300 K": [204, 73, -262, -88], "600 K": [172, 168, 137, -62], "900 K": [155, 155, 151, 82]}, "seebeck_coefficient_by_axis_microvolt_per_K": {"a": {"300 K": [265, 137, -263, -94], "600 K": [204, 202, 178, -22], "900 K": [175, 175, 174, 136]}, "c": {"300 K": [122, -22, -280, -95], "600 K": [86, 82, 42, -117], "900 K": [58, 57, 49, -32]}}, "conductivity_over_relaxation_time_1e18_per_ohm_m_s": {"300 K": [0.1, 0.097, 0.26, 1.9], "600 K": [1.1, 1.1, 1.0, 1.3], "900 K": [2.3, 2.3, 2.2, 1.9]}, "conductivity_over_relaxation_time_by_axis_1e18_per_ohm_m_s": {"a": {"300 K": [0.09, 0.08, 0.19, 1.4], "600 K": [1.0, 1.0, 0.89, 0.92], "900 K": [2.1, 2.1, 2.0, 1.4]}, "c": {"300 K": [0.13, 0.13, 0.41, 3.0], "600 K": [1.4, 1.4, 1.3, 2.2], "900 K": [2.8, 2.8, 2.7, 2.8]}}, "undoped_seebeck_coefficient_microvolt_per_K": {"300 K": 217, "600 K": 157, "900 K": 129}, "undoped_seebeck_coefficient_with_scattering_by_density_of_states_microvolt_per_K": {"300 K": 215, "600 K": 172, "900 K": 155}, "undoped_seebeck_coefficient_by_axis_microvolt_per_K": {"a": {"300 K": 275, "600 K": 204, "900 K": 175}, "c": {"300 K": 136, "600 K": 87, "900 K": 58}}, "undoped_conductivity_over_relaxation_time_1e18_per_ohm_m_s": {"300 K": 0.11, "600 K": 1.1, "900 K": 2.3}, "undoped_conductivity_over_relaxation_time_by_axis_1e18_per_ohm_m_s": {"a": {"300 K": 0.092, "600 K": 1.0, "900 K": 2.1}, "c": {"300 K": 0.13, "600 K": 1.4, "900 K": 2.8}}, "undoped_carriers_of_each_sign_per_cm3": {"300 K": 1.2e+19, "600 K": 2.2e+20, "900 K": 6.2e+20}, "fermi_level_above_the_conduction_band_bottom_eV": {"300 K": [-0.11, -0.1, -0.06, 0.01], "600 K": [-0.11, -0.11, -0.1, -0.02], "900 K": [-0.11, -0.11, -0.1, -0.04]}, "conductivity_mass_in_electron_masses": {"300 K": [11, 11, 11, 14], "600 K": [20, 20, 21, 24], "900 K": [31, 31, 32, 35]}, "seebeck_mass_in_electron_masses": {"300 K": [5.2, 5.2, 5.1, 3.4], "600 K": [3.3, 3.3, 3.3, 2.8], "900 K": [2.6, 2.6, 2.6, 2.4]}, "highest_power_factor_over_relaxation_time_1e10_W_per_m_K2_s": {"300 K": 3.1, "600 K": 0.73}, "doping_at_that_power_factor_per_cm3": {"300 K": 4e+20, "600 K": 1e+21}, "seebeck_coefficient_at_that_power_factor_microvolt_per_K": {"300 K": -189, "600 K": -74}, "gap_of_these_bands_eV": 0.22}, "structure": {"cell": {"a": 13.754, "c": 9.57}, "sites": [["Co", "3a", 0, 0, 0], ["Sc", "3b", 0, 0, 0.5], ["Sc", "18f", 0.0444, 0.1609, 0.8593], ["Br", "18f", 0.0198, 0.5874, 0.6587], ["Br", "18f", 0.0501, 0.1761, 0.3383]], "relaxed_in": "r²SCAN+rVV10", "starting_structure": "a calculated one from the Materials Project"}, "ground_state": {"method": "r²SCAN+rVV10", "program": "dft", "energy_above_hull_meV_per_atom": 0, "magnetic_order": "none"}, "notes_on_the_results": {"notes": ["The undoped crystal's own electrons and holes change the coefficient by 10 μV/K or more up to 10²⁰ per cm³ at 300 K, up to 10²¹ at 600 K and up to 10²¹ at 900 K, and the second set's often at heavier doping and lower temperature too. Those values, of which some even have their sign reversed, hang on the gap, and on giving electrons and holes the same relaxation time. r²SCAN usually makes a gap too narrow. HSE06 gives these bands a gap of 0.64 eV.", "The electrons are so heavy that they may hop rather than move in bands, which the calculation assumes.", "The bands have a gap of 0.22 eV, against a gap of 0.22 eV without spin–orbit coupling.", "Within 0.3 eV of their bottom, the conduction bands have minima at the zone-boundary point k = (0.5, 0, 0.5) (one valley), at the zone-boundary point k = (0.5, 0.5, 0) (one valley, 0.13 eV higher) and at Γ (one valley, 0.18 eV higher). Here k is in the reciprocal axes of the conventional cell. Valleys with a barrier of under 15 meV between them count as one.", "The highest power factor is sought among the dopings of 10¹⁷ to 10²¹ per cm³ that give the coefficient the carriers' own sign, and leave the Fermi level within 0.5 eV of the gap. At 600 K it is still rising at one of those limits. At 900 K there is no such doping. At 600 K its coefficient is under 100 μV/K in size, so the carriers' own conduction of heat would leave a poor thermoelectric.", "The remaining notes are on the crystal's structure and ground state.", "In r²SCAN+rVV10, a gap as narrow as this crystal's is often half the real one, or less."]}, "run_times": {"this_property": ["r²SCAN single point (20 atoms, 3×3×3 k-mesh): 15 s on 4 vCPUs (AMD EPYC).", "r²SCAN single point (20 atoms, 100 k-points): 12 s on 16 vCPUs (AMD EPYC).", "r²SCAN single point with band energies, 2 runs (20 atoms, 54 k-points): 12 s (bands at 53 k-points) and 16 s (bands at 59 k-points) on 16 vCPUs (AMD EPYC).", "r²SCAN+SOC single point with band energies, 2 runs (20 atoms, 54 k-points): 25 s (bands at 19 k-points) and 2.2 min (bands at 96 k-points) on 16 vCPUs.", "BoltzTraP2, band interpolation and Boltzmann transport (20 atoms, 8 bands, 75 irreducible k-points): 3 s on 4 vCPUs (Intel Xeon).", "BoltzTraP2, band interpolation and search for valleys (20 atoms, 8 bands, 75 irreducible k-points): 2 s on 4 vCPUs (Intel Xeon).", "Together these used 54 vCPU-minutes."]}}